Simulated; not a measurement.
{"formula": "Ti4C3O", "space_group": "R-3m", "property": "surface energy and work function", "of": {"face": "(0 0 0 1)", "termination": "half a plane of O, with Ti at 1.38 Å beneath it as cut"}, "method": {"name": "r²SCAN on a slab", "program": "dft", "known_error": "In our r²SCAN tests, work functions were 0.2 eV too low on average and up to 0.7 (37 faces of 16 crystals), and five elements' mean surface energies within 21% of measurement; compounds' are untested."}, "notes": ["The surface stress is rough: in our test on one face of a metal, it went from 0.8 to 1.9 N/m with the mesh and the thickness.", "The cut leaves half of one plane on each side, and a face that ends in a whole plane can have very different values.", "The cut breaks 36.9 Ti–O (2.25 Å) bonds per nm², for the two new faces together.", "The slab is bare and stoichiometric. A learned potential (PET-OMat) chose its cut and starting positions, from which r²SCAN relaxed it. A reconstruction may have been missed, and no other thickness was tried."], "caution": "The crystal's structure or ground state is in some doubt; see the notes after the results.", "values": {"surface_energy_J_per_m2": 1.58, "work_function_eV": 4.45, "tensile_surface_stress_averaged_over_directions_N_per_m": 0.7, "outer_atoms_move_out_from_slab_middle_A": {"O": -0.27}}, "structure": {"cell": {"a": 3.063, "c": 29.871}, "sites": [["Ti", "6c", 0, 0, 0.1204], ["Ti", "6c", 0, 0, 0.3734], ["C", "3a", 0, 0, 0], ["C", "6c", 0, 0, 0.2485], ["O", "3b", 0, 0, 0.5]], "relaxed_in": "r²SCAN", "starting_structure": "a calculated one, made by putting other elements into a structure from the Materials Project or the Crystallography Open Database and relaxing it with the learned potential PET-OMat", "slab": {"atoms": 32, "thickness_A": 19.9, "surface_cell": {"a": 3.06, "b": 5.31, "gamma": 90.0}}}, "ground_state": {"method": "r²SCAN", "program": "dft", "energy_above_hull_meV_per_atom": 31, "magnetic_order": "none"}, "notes_on_the_results": {"notes": ["The remaining notes are on the crystal's structure and ground state.", "Another structure of this formula, one from Alexandria in space group Cmmm, lies 25 meV per atom below the crystal."]}, "run_times": {"this_property": ["The learned potential PET-OMat, first guess at the structure, which DFT may not use (8 atoms): 11 s on 4 vCPUs (Intel Xeon).", "The learned potential PET-OMat, screening and relaxations of candidate slabs, 3 runs (at most 112 atoms): from 26 s (1 face) to 2.4 min (13 faces) on 16 vCPUs (AMD EPYC), summing to 3.8 min.", "r²SCAN relaxation in a fixed cell, 3 runs (cell with vacuum): from 27 s (40 atoms, 36 k-points, 6 steps) to 48 s (32 atoms, 48 k-points, 6 steps) on 16 vCPUs (AMD EPYC), summing to 1.8 min.", "r²SCAN single point, 6 runs: from 23 s (8 atoms, 2,700 k-points) to 52 s (16 atoms, 1,386 k-points) on 16 vCPUs (AMD EPYC), summing to 3.8 min.", "Together these used 2.5 vCPU-hours.", "These runs were for 3 cuts of its faces together."]}}